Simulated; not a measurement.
{"formula": "KRhRuCl6", "space_group": "P312", "property": "band gap", "method": {"name": "HSE06, without phonons or spin–orbit coupling, but for the values that name the coupling", "program": "dft", "known_error": "In our tests on 13 compounds of Ru, Rh or Os without moments, to which it gave under 2.3 eV, HSE06's gap was always wider than the measured one, by 0.35 eV on average."}, "structure": {"cell": {"a": 6.141, "c": 6.912}, "sites": [["K", "1a", 0, 0, 0], ["Rh", "1d", "1/3", "2/3", 0.5], ["Ru", "1f", "2/3", "1/3", 0.5], ["Cl", "6l", 0.3564, -0.0025, 0.3101]], "relaxed_in": "r²SCAN+rVV10", "starting_structure": "a calculated one from the Alexandria database"}, "values": {"band_gap_eV": 2.03, "gap_type": "indirect", "valence_top_at": "M", "conduction_bottom_at": "L", "least_direct_gap_eV": 2.1, "least_direct_gap_at": "L", "band_gap_with_spin_orbit_eV": 1.96}, "ground_state": {"method": "r²SCAN+rVV10", "program": "dft", "energy_above_hull_meV_per_atom": 63, "band_gap_eV": 1.03, "magnetic_order": "none"}, "notes_on_the_results": {"notes": ["The gap with spin–orbit coupling is HSE06's, less the 0.07 eV that the coupling takes from the gap in r²SCAN on this structure."]}, "run_times": {"this_property": ["HSE06 single point with band energies (9 atoms, 81 k-points, bands at 3 k-points): 57 s on 16 vCPUs (Intel Xeon).", "r²SCAN single point, 2 runs (9 atoms): 7 s (4×4×4 k-mesh) and 16 s (192 k-points) on 4 vCPUs (Intel Xeon).", "r²SCAN single point with band energies, 2 runs (9 atoms, 4×4×4 k-mesh): 16 s (bands at 54 k-points) and 16 s (bands at 48 k-points) on 4 vCPUs (Intel Xeon).", "r²SCAN+SOC single point with band energies (9 atoms, 4×4×4 k-mesh, with a search for the band edges over many further k-points): 31 s on 16 vCPUs (Intel Xeon).", "Together these used 27 vCPU-minutes.", "Of these, the runs added for a study of the band edges with spin–orbit coupling (methods run: r²SCAN, r²SCAN+SOC) used 12 vCPU-minutes.", "A calculation may also rest on runs that weren't added for it."]}}